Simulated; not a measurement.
{"formula": "Rb3CuHg2Cl9", "space_group": "C2/m", "property": "electric field gradients and quadrupole couplings", "method": {"name": "r²SCAN+U+rVV10 (U = 3 eV on Cu)", "program": "dft", "known_error": "These runs use the DFT code's usual PAW data, as the ground state did."}, "notes": ["The gradients are for atoms at rest. Vzz is the tensor's principal value of largest size. A coupling is the size of eQVzz/h, for the isotope's tabulated quadrupole moment Q (Stone, IAEA, INDC(NDS)-0833, 2021). A site's number counts its element's sites in the structure's order.", "Spin–orbit coupling is left out, which can move the gradients at and beside Hg. In our tests it moved some heavy elements' by next to nothing, and Bi's in Bi₂Se₃ by over half.", "We haven't compared a gradient at Hg with measurement, so the known error doesn't cover it.", "The gradients are those of the magnetic state, whose order, uneven filling of the orbitals or slight distortion can give a site a gradient or an asymmetry that the structure's symmetry forbids. Where it makes a site's atoms differ, the largest is given. An NQR line leaves out the hyperfine field of that order, which would split it.", "The remaining notes are on the crystal's structure and ground state.", "In our tests on five chlorides and bromides, the gap in r²SCAN with a U was up to 1.5 eV too narrow.", "r²SCAN+U+rVV10 can choose the wrong magnetic order, or give one to a crystal that really has none.", "With a U, an order of the d orbitals can distort a crystal far more than it really does."], "caution": "Some of these results are doubtful; see the notes after them.", "values": {"sites": {"Rb1": {"Vzz_1e21_V_per_m2": 2.34, "asymmetry": 0.98, "isotope": "87Rb", "quadrupole_coupling_size_MHz": 7.54, "highest_NQR_line_MHz": 4.33}, "Rb2": {"Vzz_1e21_V_per_m2": -1.65, "asymmetry": 0.32, "isotope": "87Rb", "quadrupole_coupling_size_MHz": 5.32, "highest_NQR_line_MHz": 2.71}, "Cu": {"Vzz_1e21_V_per_m2": -14.3, "asymmetry": 0.0, "isotope": "63Cu", "quadrupole_coupling_size_MHz": 76.1, "highest_NQR_line_MHz": 38.0}, "Hg": {"Vzz_1e21_V_per_m2": -16.2, "asymmetry": 0.19, "Vzz_axis": "towards a neighbouring Cl", "isotope": "201Hg", "quadrupole_coupling_size_MHz": 151, "highest_NQR_line_MHz": 76.0}, "Cl1": {"Vzz_1e21_V_per_m2": 19.5, "asymmetry": 0.02, "isotope": "35Cl", "quadrupole_coupling_size_MHz": 38.6, "highest_NQR_line_MHz": 19.3}, "Cl2": {"Vzz_1e21_V_per_m2": 14.8, "asymmetry": 0.03, "isotope": "35Cl", "quadrupole_coupling_size_MHz": 29.2, "highest_NQR_line_MHz": 14.6}, "Cl3": {"Vzz_1e21_V_per_m2": 16.7, "asymmetry": 0.01, "isotope": "35Cl", "quadrupole_coupling_size_MHz": 33.0, "highest_NQR_line_MHz": 16.5}, "Cl4": {"Vzz_1e21_V_per_m2": 17.3, "asymmetry": 0.11, "isotope": "35Cl", "quadrupole_coupling_size_MHz": 34.1, "highest_NQR_line_MHz": 17.1}}}, "structure": {"cell": {"a": 12.73, "b": 7.164, "c": 8.851, "beta": 90.47}, "sites": [["Rb", "2a", 0, 0, 0], ["Rb", "4i", 0.3312, 0, 0.3169], ["Cu", "2c", 0, 0, 0.5], ["Hg", "4i", 0.3385, 0, 0.8179], ["Cl", "2b", 0, 0.5, 0], ["Cl", "4e", 0.25, 0.25, 0], ["Cl", "4i", 0.1962, 0, 0.6264], ["Cl", "8j", 0.0515, 0.2274, 0.3305]], "relaxed_in": "r²SCAN+U+rVV10 (U = 3 eV on Cu)", "starting_structure": "a calculated one from the Alexandria database"}, "ground_state": {"method": "r²SCAN+U+rVV10", "program": "dft", "energy_above_hull_meV_per_atom": 30, "magnetic_order": "antiferromagnetic"}, "notes_on_the_results": {"notes": ["Where the asymmetry is near 1, Vzz's sign and axis say little.", "The remaining notes are on the crystal's structure and ground state.", "The crystal's relaxation began in space group P-3m1 with 15 atoms in the primitive cell, and didn't keep that symmetry.", "The electrons with a U may settle in several states, and this is the lowest that a search found in this cell."]}, "run_times": {"this_property": ["r²SCAN+U+rVV10 single point with electric field gradients (30 atoms, 72 k-points, spin-polarised): 2.6 min on 16 vCPUs (Intel Xeon)."]}}